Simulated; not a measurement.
{"formula": "MgSe2O7", "space_group": "P-1", "property": "refractive index and optical absorption", "method": {"name": "r²SCAN by independent particles, moved to HSE06's gap, without excitons, local fields, phonons or spin–orbit coupling", "program": "dft", "known_error": "In our tests on 54 crystals with direct gaps over 1.2 eV, it missed the refractive index measured below the gap by 3% on average, while Abbe numbers were about a quarter too high, and absorption near the edge was often only half the measured."}, "notes": ["The remaining notes are on the crystal's structure and ground state.", "The gap in r²SCAN is typically 20 to 30% too narrow, by our tests."], "structure": {"cell": {"a": 5.083, "b": 7.371, "c": 8.407, "alpha": 92.03, "beta": 93.56, "gamma": 106.75}, "sites": [["Mg", "1a", 0, 0, 0], ["Mg", "1h", 0.5, 0.5, 0.5], ["Se", "2i", 0.0346, 0.6481, 0.2687], ["Se", "2i", 0.3753, 0.7555, 0.8112], ["O", "2i", 0.1179, 0.8316, 0.1636], ["O", "2i", 0.1318, 0.3302, 0.5775], ["O", "2i", 0.1567, 0.876, 0.8171], ["O", "2i", 0.2, 0.5211, 0.8691], ["O", "2i", 0.2925, 0.5649, 0.3031], ["O", "2i", 0.3801, 0.193, 0.0484], ["O", "2i", 0.4604, 0.7313, 0.6313]], "relaxed_in": "r²SCAN", "starting_structure": "a guess, made by putting other elements into another crystal's structure, and relaxing or resizing it with learned potentials"}, "values": {"refractive_index_at_long_wavelengths": 1.66, "electronic_permittivity": 2.74, "refractive_index_at_589_nm": 1.68, "refractive_index_at_589_nm_by_polarisation": {"at 49° from b": 1.67, "at 35° from a": 1.68, "at 37° from c": 1.69}, "birefringence_at_long_wavelengths": 0.02, "birefringence_at_589_nm": 0.018, "abbe_number": 46, "onset_of_direct_absorption_at_1_per_μm_eV": 5.92, "onset_above_band_gap_eV": 0.64, "onset_of_direct_absorption_at_10_per_μm_eV": 6.32, "direct_absorption_at_589_nm_per_μm": 0, "efficiency_of_an_ideal_solar_cell_0.5_μm_thick_by_direct_absorption_percent": 0.0}, "ground_state": {"method": "r²SCAN", "program": "dft", "energy_above_hull_meV_per_atom": 17, "magnetic_order": "none"}, "notes_on_the_results": {"notes": ["Every transition is moved up by 1.32 eV, which makes the least direct gap 5.28 eV, as in HSE06. That is also its band gap.", "The transition across r²SCAN's least direct gap, at Γ, is forbidden or nearly so: its Kane energy 2|p|²/m is under 0.01 eV. The first transition at that point whose mean Kane energy is 1 eV or more lies 0.84 eV higher.", "Direct absorption that is under 1 per μm, but can still matter in a thick piece, begins at the least direct gap of 5.28 eV.", "Some polarisation reaches 1 per μm at 5.81 eV, and at 6.09 eV all of them do, a spread of 0.28 eV. The first polarisation lies at 22° from a and the last at 19° from c, 76° apart.", "Up to 12 eV, the mean ε₂, smoothed, has 5 peaks, of which the lowest in energy and the most prominent are 2.6 at 7.4 eV, 2.2 at 9.2 eV, 2.6 at 10.4 eV and 2.9 at 11.1 eV.", "The onsets share the error of HSE06's gap. In our tests on crystals other than halides to which it gave 4 to 6 eV, HSE06 missed 14 measured band gaps by 0.4 eV on average, nearly always too narrow, and 28 edges of absorption by as much, either way."]}, "run_times": {"this_property": ["HSE06 single point with band energies (20 atoms, 24 k-points, bands at 4 k-points): 35 s on 16 vCPUs (AMD EPYC).", "r²SCAN single point with independent-particle optics, 2 runs (20 atoms, 60 k-points): 12 s (1 k-point for the optics, 36 empty bands) and 3.1 min (63 empty bands) on 16 vCPUs (AMD EPYC).", "Together these used 62 vCPU-minutes."]}}